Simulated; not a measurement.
{"formula": "CsRbBeF4", "space_group": "P2_1/m", "property": "band gap", "method": {"name": "HSE06, without phonons or spin–orbit coupling, but for the values that name the coupling", "program": "dft", "known_error": "In our tests on 19 halides to which it gave over 6 eV, HSE06 was 2 eV narrower than the measured gap on average."}, "notes": ["Coordinates of k are in the reciprocal axes of the conventional cell."], "caution": "The crystal's structure or ground state is in some doubt; see the notes after the results.", "structure": {"cell": {"a": 5.691, "b": 5.807, "c": 8.013, "beta": 95.28}, "sites": [["Cs", "2e", 0.2625, 0.25, 0.1236], ["Rb", "2e", 0.7903, 0.25, 0.5162], ["Be", "2e", 0.2904, 0.25, 0.7134], ["F", "2e", 0.2994, 0.25, 0.5171], ["F", "2e", 0.543, 0.25, 0.8018], ["F", "4f", 0.1535, 0.033, 0.7615]], "relaxed_in": "r²SCAN", "starting_structure": "a calculated one from the Alexandria database"}, "values": {"band_gap_eV": 8.71, "gap_type": "indirect, but nearly direct", "valence_top_at": "zone-boundary point k = (0, 0, 0.5)", "conduction_bottom_at": "Γ", "least_direct_gap_eV": 8.74, "least_direct_gap_at": "Γ", "band_gap_with_spin_orbit_eV": 8.71}, "ground_state": {"method": "r²SCAN", "program": "dft", "energy_above_hull_meV_per_atom": 20, "band_gap_eV": 7.45, "magnetic_order": "none"}, "notes_on_the_results": {"notes": ["Spin–orbit coupling doesn't change the gap in r²SCAN on this structure, and so is taken not to change HSE06's.", "The remaining notes are on the crystal's structure and ground state.", "The crystal's relaxation moved far from the starting structure."]}, "run_times": {"this_property": ["HSE06 single point with band energies (14 atoms, 24 k-points, bands at 1 k-point): 39 s on 16 vCPUs (AMD EPYC).", "r²SCAN+SOC single point with band energies (14 atoms, 36 k-points, with a search for the band edges): 3.2 min on 16 vCPUs (Intel Xeon).", "Together these used 61 vCPU-minutes.", "Of these, the runs added for a study of the band edges with spin–orbit coupling used 51 vCPU-minutes."]}}